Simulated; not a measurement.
{"formula": "Ca2Si2O5(OH)2·H2O", "space_group": "Fdd2", "property": "band gap", "method": {"name": "HSE06, without phonons or spin–orbit coupling, but for the values that name the coupling", "program": "dft"}, "values": {"band_gap_eV": 7.07, "gap_type": "direct", "valence_top_at": "Γ", "conduction_bottom_at": "Γ", "least_direct_gap_eV": 7.07, "band_gap_with_spin_orbit_eV": 7.07}, "structure": {"cell": {"a": 11.066, "b": 19.787, "c": 5.991}, "sites": [["Ca", "16b", 0.0895, 0.1743, 0], ["H", "16b", -0.0021, 0.1826, 0.4824], ["H", "16b", 0.047, 0.0294, 0.075], ["Si", "16b", 0.09, 0.0662, 0.4975], ["O", "8a", 0, 0, 0.4988], ["O", "8a", 0, 0, 0.9733], ["O", "16b", 0.0331, 0.124, 0.653], ["O", "16b", 0.0334, 0.2859, 0.8621], ["O", "16b", 0.1217, 0.0877, 0.2476]], "relaxed_in": "r²SCAN", "starting_structure": "a measured one from the Crystallography Open Database"}, "ground_state": {"method": "r²SCAN", "program": "dft", "energy_above_hull_meV_per_atom": 0, "band_gap_eV": 5.97, "magnetic_order": "none"}, "notes_on_the_results": {"notes": ["Spin–orbit coupling doesn't change the gap in r²SCAN on this structure, and so is taken not to change HSE06's."], "on_the_method": {"known_error": "In our tests on 19 crystals other than halides to which it gave over 6 eV, HSE06 missed the measured gap, mostly an edge of absorption, by 0.65 eV on average, and was usually too narrow."}}, "run_times": {"this_property": ["HSE06 single point (32 atoms, 24 k-points): 21 s on 16 vCPUs (AMD EPYC).", "r²SCAN+SOC single point with band energies (32 atoms, 32 k-points, with a search for the band edges over many further k-points): 86 s on 16 vCPUs (AMD EPYC).", "Together these used 29 vCPU-minutes.", "Of these, the runs added for a study of the band edges with spin–orbit coupling (methods run: r²SCAN+SOC) used 23 vCPU-minutes.", "A calculation may also rest on runs that weren't added for it."]}}